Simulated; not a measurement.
{"formula": "Mg3Co2Ga3", "space_group": "Pnma", "property": "relaxed structure and formation energy", "method": {"name": "r²SCAN", "program": "dft", "known_error": "On magnetic metals in our tests, it missed measured formation enthalpies by 0.08 eV per atom and volumes by 2% on average. Its competing phases and elements may have used any of our builds. Put on one zero, their energies agreed within 0.13 meV per atom in nine of ten, but about one magnetic run in fifty ended in another state."}, "notes": ["A learned potential took the relaxation's first steps, and DFT finished it. No distortion of lower symmetry was looked for, except any that an order of spins or orbitals brings, so the crystal may be unstable against one.", "The hull is built from a list of measured and predicted phases of these elements, in the same method. Most of those were relaxed by a learned potential and then loosely by DFT, which in a few left the potential's cell as it was.", "In our tests the cohesive energies of 22 transition metals missed by 0.4 eV per atom on average, and a compound carries its elements' errors in proportion.", "The states at the Fermi level are averaged over about 0.1 eV.", "A label such as Mg1 counts that element's sites, in the structure's order.", "The formation energy is relative to hcp Mg, ferromagnetic fcc Co (lower in r²SCAN than its usual form) and α-Ga.", "Our list of phases has no other structure of this formula, so none was compared.", "r²SCAN puts the magnetic metals Cr, Fe and Co too low in energy beside many of their compounds, so one that has been made can seem unstable, most of all where that element is among its competing phases. In our tests, the formation energies of CoSb, Co₂P, Zr₂Co, HfCo₂, FeGe, FeSi and Cr₃Si lay about 0.1 to 0.2 eV per atom above measured ones, but those of Pt's alloys with Cr or Fe (CrPt₃, FePt, FePt₃ and Fe₃Pt) lay about as far below.", "r²SCAN can give a metal moments that are too large, or that the real one lacks, and can choose the wrong order."], "caution": "Some of these results are doubtful; see the notes after them.", "structure": {"cell": {"a": 7.523, "b": 13.421, "c": 5.256}, "sites": [["Mg", "4c", 0.1988, 0.25, 0.1288], ["Mg", "8d", 0.0479, 0.1095, 0.6058], ["Co", "8d", 0.0923, 0.599, 0.9029], ["Ga", "4c", 0.3603, 0.25, 0.6064], ["Ga", "8d", 0.1967, 0.041, 0.1232]], "relaxed_in": "r²SCAN", "before_relaxation": {"source": "a calculated one from the Alexandria database", "space_group": "Pnma", "cell": {"a": 7.47, "b": 13.669, "c": 5.254}, "sites": [["Mg", "4c", 0.1867, 0.25, 0.1304], ["Mg", "8d", 0.0423, 0.1103, 0.6034], ["Co", "8d", 0.1043, 0.6058, 0.8904], ["Ga", "4c", 0.3442, 0.25, 0.6156], ["Ga", "8d", 0.1862, 0.0389, 0.1107]]}}, "values": {"formation_energy_eV_per_atom": -0.131, "energy_above_hull_meV_per_atom": 63, "cohesive_energy_eV_per_atom": 3.02, "band_gap_eV": 0.0, "states_at_fermi_level_per_eV_per_atom": 0.39, "unenhanced_sommerfeld_coefficient_mJ_per_K2_per_mol_of_atoms": 0.91, "density_g_per_cm3": 5.01, "volume_Å3_per_atom": 16.58, "magnetic_order": "antiferromagnetic", "kind_of_order_is_decided_in_this_method": false, "net_moment_μB_per_formula_unit": 0.0, "dimensions_of_bonding": 3, "is_polar": false, "nearest_neighbours_Å": {"Co–Ga": 2.3, "Mg–Ga": 2.79}, "neighbours": {"Mg1": "5 Ga at 2.79 to 3.00 Å, 4 Co (2 at 2.94 and 2 at 2.99 Å) and 6 Mg (2 at 3.34, 2 at 3.46 and 2 at 3.52 Å)", "Mg2": "7 Ga at 2.79 to 3.08 Å, 4 Co at 2.79 to 3.22 Å and 4 Mg at 3.22 to 3.52 Å", "Co": "4 Ga at 2.30 to 2.34 Å and 5 Mg at 2.79 to 2.99 Å", "Ga1": "2 Co at 2.32 Å (122° apart) and 7 Mg at 2.79 to 3.01 Å", "Ga2": "3 Co (1 at 2.30, 1 at 2.31 and 1 at 2.34 Å), 6 Mg at 2.79 to 3.08 Å and 2 Ga at 2.96 Å"}, "shortest_distances_of_other_pairs_Å": {"Co–Co": 3.17}, "lowest_mixture_of_other_formulas": [{"formula": "MgCoGa", "space_group": "Imma", "share_of_atoms": 0.562, "formation_energy_eV_per_atom": -0.197, "structure_is_from": "OQMD"}, {"formula": "MgCoGa2", "space_group": "P2_1/c", "share_of_atoms": 0.25, "formation_energy_eV_per_atom": -0.219, "structure_is_from": "OQMD"}, {"formula": "Mg2Ga", "space_group": "P-62c", "share_of_atoms": 0.188, "formation_energy_eV_per_atom": -0.154, "structure_is_from": "the Materials Project"}], "energy_above_that_mixture_meV_per_atom": 63}, "notes_on_the_results": {"notes": ["The magnetic order is undecided, since the lowest states are too close to rank with confidence."]}, "run_times": {"relaxation_and_ground_state": ["The learned potential PET-OMat, first guess at the structure, which DFT may not use (32 atoms): 13 s on 4 vCPUs (Intel Xeon).", "r²SCAN single point, 38 runs: from 14 s (32 atoms, 60 k-points, light settings) to 10 min (32 atoms, 60 k-points, spin-polarised, light settings) on 16 vCPUs (Intel Xeon), summing to 94 min.", "r²SCAN relaxation, 3 runs (32 atoms, spin-polarised): from 84 s (105 k-points, 6 steps) to 4.3 min (105 k-points, 2 steps) on 16 vCPUs (Intel Xeon), summing to 8.7 min.", "r²SCAN single point with band energies (32 atoms, 180 k-points, bands at 146 k-points, spin-polarised): 4.0 min on 16 vCPUs (Intel Xeon).", "Together these used 29 vCPU-hours."]}}